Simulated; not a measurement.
{"formula": "LaAu2Al2", "space_group": "P4/nmm", "property": "electric field gradients and quadrupole couplings", "method": {"name": "r²SCAN", "program": "dft", "known_error": "These runs use's own PAW data, which differ from the ground state's."}, "notes": ["The gradients are for atoms at rest. Vzz is the tensor's principal value of largest size. A coupling is the size of eQVzz/h, for the isotope's tabulated quadrupole moment Q (Stone, IAEA, INDC(NDS)-0833, 2021). A site's number counts its element's sites in the structure's order.", "Spin–orbit coupling is left out, which can move the gradients at and beside Au. In our tests it moved some heavy elements' by next to nothing, and Bi's in Bi₂Se₃ by over half."], "caution": "Some of these results are doubtful; see the notes after them.", "structure": {"origin_choice": 2, "cell": {"a": 4.457, "c": 10.473}, "sites": [["La", "2c", 0.25, 0.25, 0.2496], ["Au", "2a", 0.75, 0.25, 0], ["Au", "2c", 0.25, 0.25, 0.629], ["Al", "2b", 0.75, 0.25, 0.5], ["Al", "2c", 0.25, 0.25, 0.8714]], "relaxed_in": "r²SCAN", "starting_structure": "a calculated one, made by putting other elements into a structure from the Materials Project or the Crystallography Open Database and relaxing it with the learned potential PET-OMat"}, "values": {"sites": {"La": {"Vzz_1e21_V_per_m2": 5.9, "asymmetry": 0.0, "isotope": "139La", "quadrupole_coupling_size_MHz": 29.4, "highest_NQR_line_MHz": 6.3}, "Au1": {"Vzz_1e21_V_per_m2": -11.7, "asymmetry": 0.0, "Vzz_axis": "along c", "isotope": "197Au", "quadrupole_coupling_size_MHz": 155, "highest_NQR_line_MHz": 77.6}, "Au2": {"Vzz_1e21_V_per_m2": 5.87, "asymmetry": 0.0, "Vzz_axis": "along c (towards a neighbouring Al)", "isotope": "197Au", "quadrupole_coupling_size_MHz": 77.6, "highest_NQR_line_MHz": 38.8}, "Al1": {"Vzz_1e21_V_per_m2": -0.76, "asymmetry": 0.0, "isotope": "27Al", "quadrupole_coupling_size_MHz": 2.69, "highest_NQR_line_MHz": 0.808}, "Al2": {"Vzz_1e21_V_per_m2": 0.02}}}, "ground_state": {"method": "r²SCAN", "program": "dft", "energy_above_hull_meV_per_atom": 0, "magnetic_order": "none"}, "notes_on_the_results": {"notes": ["By Löwdin's projections in the DFT code, Au1's d orbitals hold 9.59 electrons, and dxy + dx²−y² − (dxz + dyz)/2 − dz² is +0.02, with z along the axis of Vzz; Au2's d orbitals hold 9.52 electrons, and dxy + dx²−y² − (dxz + dyz)/2 − dz² is −0.01, with z along the axis of Vzz. These counts move charge from anions to cations, so they compare only between sites with like neighbours, and to about 0.03 electron. A positive imbalance makes Vzz more positive, but uneven p orbitals, which aren't counted, often outweigh it.", "The gradient at Au1 and Au2 is less sure than the known error says. Those of linear gold(I) were 11 to 38% too small, and those of square-planar gold(III) up to 1.9 mm/s off, most of all where the measured one is near zero.", "At La, Al1 and Al2, a coarser mesh of k-points may change the gradient by up to a quarter, or by 0.04 × 10²¹ V/m² where it is small.", "At Al2 the asymmetry comes out as 0.00, and 27Al's coupling and highest NQR line as 0.059 and 0.018 MHz. Only Vzz is given as a value, and it shows only that the gradient is near zero, since in a metal so small a one may be mostly the k-mesh's noise."]}, "run_times": {"this_property": ["r²SCAN single point with electric field gradients (10 atoms, 1,960 k-points): 69 s on 4 vCPUs (Intel Xeon).", "r²SCAN single point with electric field gradients on a coarser k-mesh as a check (10 atoms, 864 k-points): 37 s on 4 vCPUs (Intel Xeon).", "r²SCAN single point (10 atoms, 432 k-points): 21 s on 4 vCPUs (AMD EPYC).", "Together these used 8.5 vCPU-minutes."]}}